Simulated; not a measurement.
{"formula": "K3Na2AuP2", "space_group": "P6_3/mmc", "property": "refractive index and optical absorption", "method": {"name": "r²SCAN+rVV10 by independent particles, moved to HSE06's gap, without excitons, local fields, phonons or spin–orbit coupling", "program": "dft", "known_error": "In our tests on 54 crystals with direct gaps over 1.2 eV, it missed the refractive index measured below the gap by 3% on average, while Abbe numbers were about a quarter too high, and absorption near the edge was often only half the measured."}, "notes": ["If p, d or f levels of Au form a band edge, spin–orbit coupling mixes them, which can brighten a weak or forbidden transition, though not one that parity forbids, and can shrink the spread between polarisations.", "The onsets share the error of HSE06's gap. In our tests on 150 semiconductors to which it gave 1 to 4 eV, HSE06 missed the measured gap by 0.3 eV on average, and was up to about 1 eV too narrow in ionic ones."], "caution": "Some of these results are doubtful; see the notes after them.", "values": {"refractive_index_at_long_wavelengths": 2.45, "electronic_permittivity": 5.99, "refractive_index_at_589_nm": 3.03, "refractive_index_at_589_nm_by_polarisation": {"across c": 2.63, "along c": 3.73}, "birefringence_at_long_wavelengths": 0.527, "birefringence_at_589_nm": 1.102, "abbe_number": null, "onset_of_direct_absorption_at_1_per_μm_eV": 1.69, "onset_above_band_gap_eV": 0.44, "onset_of_direct_absorption_at_10_per_μm_eV": 2.34, "direct_absorption_at_589_nm_per_μm": 4.6, "efficiency_of_an_ideal_solar_cell_0.5_μm_thick_by_direct_absorption_percent": 22.5}, "structure": {"cell": {"a": 5.271, "c": 18.795}, "sites": [["K", "2c", "1/3", "2/3", 0.25], ["K", "4f", "1/3", "2/3", 0.0497], ["Na", "4e", 0, 0, 0.1445], ["Au", "2d", "1/3", "2/3", 0.75], ["P", "4f", "1/3", "2/3", 0.6237]], "relaxed_in": "r²SCAN+rVV10", "starting_structure": "a calculated one, made by putting other elements into a structure from the Materials Project or the Crystallography Open Database and relaxing it with the learned potential PET-OMat"}, "ground_state": {"method": "r²SCAN+rVV10", "program": "dft", "energy_above_hull_meV_per_atom": 18, "magnetic_order": "none"}, "notes_on_the_results": {"notes": ["Every transition is moved up by 0.31 eV, which makes the least direct gap 1.25 eV, as in HSE06. That is also its band gap.", "The transition across r²SCAN+rVV10's least direct gap, at Γ, is forbidden or nearly so: its Kane energy 2|p|²/m is under 0.01 eV. The first transition at that point whose mean Kane energy is 1 eV or more lies 0.84 eV higher.", "Direct absorption that is under 1 per μm, but can still matter in a thick piece, begins at the least direct gap of 1.25 eV.", "Some polarisation reaches 1 per μm at 1.62 eV, and at 1.91 eV all of them do, a spread of 0.29 eV. By axis, it is first reached at 1.62 eV across c and 1.91 eV along c.", "Up to 8 eV, the mean ε₂, smoothed by 0.1 eV, has peaks of 7.1 at 2.6 eV, 9.3 at 3.8 eV, 9.2 at 4.8 eV and 2.4 at 7.3 eV.", "Light of 589 nm lies above the direct gap, so the index there is the real part of a complex one, which we haven't tested and which can change fast with the wavelength. The mean index rises by 0.0629 from 656 to 486 nm, for an Abbe number of 32.4, which doesn't count, since the crystal absorbs at or near those wavelengths.", "Sunlight (AM1.5G) offers 37.4 mA/cm² above the band gap of 1.25 eV, of which a film 500 nm thick on a mirror, with no reflection at its front, absorbs 25.8. With only the radiative loss of a perfect absorber with that gap, a film's efficiency would be 22.5%.", "Spin–orbit coupling, which is left out, narrows the least direct gap by 0.05 eV, and may move the onsets by as much.", "The remaining notes are on the crystal's structure and ground state.", "At its size, the gap in r²SCAN+rVV10 is typically 20 to 40% too narrow, by our tests, and can be under half the real one."]}, "run_times": {"this_property": ["HSE06 single point with band energies (16 atoms, 50 k-points, bands at 2 k-points): 30 s on 16 vCPUs (AMD EPYC).", "r²SCAN+rVV10 single point with independent-particle optics (16 atoms, 98 k-points, 155 bands, k·p interpolation between the k-points): 2.5 min on 4 vCPUs (Intel Xeon).", "r²SCAN+rVV10 single point with independent-particle optics (16 atoms, 98 k-points, 1 k-point for the optics, 25 empty bands): 72 s on 4 vCPUs (Intel Xeon).", "Together these used 23 vCPU-minutes."]}}